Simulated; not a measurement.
{"formula": "RbTiO(PO4)", "space_group": "Pna2_1", "property": "electric field gradients and quadrupole couplings", "method": {"name": "r²SCAN", "program": "dft", "known_error": "In our tests on 74 crystals, 83 quadrupole couplings of various elements lay typically 10% from the measured ones, and within 25% four times in five, though small ones can be far off."}, "notes": ["The gradients are for atoms at rest. Vzz is the tensor's principal value of largest size. A coupling is the size of eQVzz/h, for the isotope's tabulated quadrupole moment Q (Stone, IAEA, INDC(NDS)-0833, 2021). A site's number counts its element's sites in the structure's order.", "The remaining notes are on the crystal's structure and ground state.", "In a wide-gap oxide of Ti, V, Nb, Ta, Mo or W, the gap in r²SCAN is typically 0 to 15% below the measured edge of absorption, by our tests."], "caution": "Some of these results are doubtful; see the notes after them.", "values": {"sites": {"Rb1": {"Vzz_1e21_V_per_m2": -6.78, "asymmetry": 0.45, "isotope": "87Rb", "quadrupole_coupling_size_MHz": 21.9, "highest_NQR_line_MHz": 11.3}, "Rb2": {"Vzz_1e21_V_per_m2": -7.66, "asymmetry": 0.46, "isotope": "87Rb", "quadrupole_coupling_size_MHz": 24.7, "highest_NQR_line_MHz": 12.8}, "Ti1": {"Vzz_1e21_V_per_m2": 6.75, "asymmetry": 0.54, "Vzz_axis": "at 87° to its shortest bond (to O)", "isotope": "49Ti", "quadrupole_coupling_size_MHz": 40.3, "highest_NQR_line_MHz": 8.38}, "Ti2": {"Vzz_1e21_V_per_m2": -7.08, "asymmetry": 0.54, "Vzz_axis": "towards a neighbouring O", "isotope": "49Ti", "quadrupole_coupling_size_MHz": 42.3, "highest_NQR_line_MHz": 8.79}, "P1": {"Vzz_1e21_V_per_m2": 1.43, "asymmetry": 0.72}, "P2": {"Vzz_1e21_V_per_m2": -1.49, "asymmetry": 0.47}, "O1": {"Vzz_1e21_V_per_m2": 8.87, "asymmetry": 0.14, "isotope": "17O", "quadrupole_coupling_size_MHz": 5.49, "highest_NQR_line_MHz": 1.64}, "O2": {"Vzz_1e21_V_per_m2": 9.1, "asymmetry": 0.1, "isotope": "17O", "quadrupole_coupling_size_MHz": 5.63, "highest_NQR_line_MHz": 1.69}, "O3": {"Vzz_1e21_V_per_m2": 9.14, "asymmetry": 0.28, "isotope": "17O", "quadrupole_coupling_size_MHz": 5.66, "highest_NQR_line_MHz": 1.67}, "O4": {"Vzz_1e21_V_per_m2": 9.34, "asymmetry": 0.25, "isotope": "17O", "quadrupole_coupling_size_MHz": 5.78, "highest_NQR_line_MHz": 1.71}, "O5": {"Vzz_1e21_V_per_m2": 9.36, "asymmetry": 0.3, "isotope": "17O", "quadrupole_coupling_size_MHz": 5.79, "highest_NQR_line_MHz": 1.71}, "O6": {"Vzz_1e21_V_per_m2": 9.37, "asymmetry": 0.23, "isotope": "17O", "quadrupole_coupling_size_MHz": 5.8, "highest_NQR_line_MHz": 1.72}, "O7": {"Vzz_1e21_V_per_m2": -0.86, "asymmetry": 0.56, "isotope": "17O", "quadrupole_coupling_size_MHz": 0.532, "highest_NQR_line_MHz": 0.151}, "O8": {"Vzz_1e21_V_per_m2": -0.69, "asymmetry": 0.99, "isotope": "17O", "quadrupole_coupling_size_MHz": 0.428, "highest_NQR_line_MHz": 0.113}, "O9": {"Vzz_1e21_V_per_m2": 8.96, "asymmetry": 0.19, "isotope": "17O", "quadrupole_coupling_size_MHz": 5.55, "highest_NQR_line_MHz": 1.65}, "O10": {"Vzz_1e21_V_per_m2": 8.92, "asymmetry": 0.18, "isotope": "17O", "quadrupole_coupling_size_MHz": 5.52, "highest_NQR_line_MHz": 1.65}}}, "structure": {"cell": {"a": 12.981, "b": 6.525, "c": 10.551}, "sites": [["Rb", "4a", 0.1064, 0.1912, 0], ["Rb", "4a", 0.1165, 0.7828, 0.2487], ["Ti", "4a", 0.1287, 0.4986, 0.5675], ["Ti", "4a", 0.2466, 0.7622, 0.817], ["P", "4a", 0.0004, 0.3351, 0.3123], ["P", "4a", 0.1799, 0.0029, 0.5602], ["O", "4a", 0.0138, 0.4804, 0.4244], ["O", "4a", 0.0139, 0.5388, 0.6894], ["O", "4a", 0.095, 0.8035, 0.8337], ["O", "4a", 0.0978, 0.203, 0.292], ["O", "4a", 0.1133, 0.1922, 0.5887], ["O", "4a", 0.1141, 0.8136, 0.5301], ["O", "4a", 0.2208, 0.4589, 0.4306], ["O", "4a", 0.2227, 0.5511, 0.6837], ["O", "4a", 0.249, 0.4596, 0.1742], ["O", "4a", 0.2488, 0.5438, 0.9449]], "relaxed_in": "r²SCAN", "starting_structure": "a measured one from the Crystallography Open Database"}, "ground_state": {"method": "r²SCAN", "program": "dft", "energy_above_hull_meV_per_atom": 0, "magnetic_order": "none"}, "notes_on_the_results": {"notes": ["Where the asymmetry is near 1, Vzz's sign and axis say little."]}, "run_times": {"this_property": ["r²SCAN single point with electric field gradients (64 atoms, 54 k-points): 1.8 min on 16 vCPUs (Intel Xeon)."]}}